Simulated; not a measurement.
{"formula": "Pr(SO4)(OH)", "space_group": "P2_1/c", "property": "band gap", "method": {"name": "HSE06, without phonons or spin–orbit coupling", "program": "our DFT code"}, "notes": ["Real 4f levels can lie within the gap, and absorb light below it.", "Coordinates of k are in the reciprocal axes of the conventional cell.", "The remaining notes are on the crystal's structure and ground state.", "Pr is calculated as trivalent, with its 4f electrons held in the core, so their moment and levels are left out. Its PAW file is pslibrary's, regenerated with an added f projector that was set by agreement with VASP.", "Pr's filled 4f level can really lie above the anions' bands, and narrow the gap greatly. Pr₂O₃'s measured optical gap is 3.9 eV (quoted by Boust et al., arXiv:2110.00400), while in our test HSE06 gave 5.3 with Pr's 4f shell frozen."], "structure": {"cell": {"a": 4.52, "b": 12.578, "c": 7.091, "beta": 111.38}, "sites": [["Pr", "4e", 0.1636, 0.0653, 0.3017], ["H", "4e", 0.2096, 0.6542, 0.972], ["S", "4e", 0.4031, 0.1448, 0.8857], ["O", "4e", 0.198, 0.0688, 0.9482], ["O", "4e", 0.2254, 0.2438, 0.816], ["O", "4e", 0.2368, 0.586, 0.0402], ["O", "4e", 0.3055, 0.6653, 0.441], ["O", "4e", 0.4696, 0.0953, 0.7162]], "relaxed_in": "r²SCAN", "starting_structure": "a measured one from the Crystallography Open Database"}, "values": {"band_gap_eV": 7.33, "gap_type": "indirect", "valence_top_at": "zone-boundary point k = (0.5, 0.5, −0.5)", "conduction_bottom_at": "Γ", "least_direct_gap_eV": 7.55, "least_direct_gap_at": "Γ"}, "ground_state": {"method": "r²SCAN", "program": "our DFT code", "energy_above_hull_meV_per_atom": 0, "band_gap_eV": 6.15, "magnetic_order_without_4f_moments": "none"}, "notes_on_the_results": {"on_the_method": {"known_error": "In our tests on 19 crystals other than halides to which it gave over 6 eV, HSE06 missed the measured gap, mostly an edge of absorption, by 0.65 eV on average, and was usually too narrow."}}, "run_times": {"this_property": ["Our DFT code, HSE06 single point with band energies (32 atoms, 12 k-points, bands at 6 k-points): 2.8 min on 16 vCPUs (AMD EPYC)."]}}